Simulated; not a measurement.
{"formula": "TiMnIrGe", "space_group": "F-43m", "property": "dielectric response", "method": {"name": "r²SCAN perturbation theory, at 0 K", "program": "dft", "known_error": "In our tests against measurements, in r²SCAN, electronic permittivities over 5, in transition metals' compounds, were typically 16% too high (12 crystals), and static ones over 40 were from 6 to 130% too high, the largest worst (8, mostly measured at room temperature)."}, "notes": ["In our tests on crystals that have gaps under 1.5 eV and no Pb or Bi, the electronic permittivity was up to 40% off.", "The indices and the reflectance, at normal incidence, hold well below the gap and above the vibrations, and the polarisability is by Clausius and Mossotti's relation.", "The listed frequencies are harmonic, at Γ and transverse, with each degenerate set given once. Stability away from Γ wasn't calculated.", "The static permittivity is for a cell that keeps its shape, so it leaves out any part from a piezoelectric strain.", "The values leave out spin–orbit coupling.", "The remaining notes are on the crystal's structure and ground state.", "In an intermetallic compound, boride, carbide or silicide of a transition metal, the gap in r²SCAN can be too wide as well as too narrow."], "caution": "Some of these results are doubtful; see the notes after them.", "structure": {"cell": {"a": 5.969}, "sites": [["Ti", "4a", 0, 0, 0], ["Mn", "4c", 0.25, 0.25, 0.25], ["Ir", "4d", 0.75, 0.75, 0.75], ["Ge", "4b", 0.5, 0.5, 0.5]], "relaxed_in": "r²SCAN", "starting_structure": "a calculated one from the Open Quantum Materials Database"}, "values": {"static_permittivity": 51.4, "electronic_permittivity": 26.1, "ionic_permittivity": 25.2, "refractive_index": 5.11, "principal_refractive_indices": [5.112, 5.112, 5.112], "birefringence": 0.0, "reflectance_below_the_gap": 0.453, "electronic_polarisability_Å3_per_formula_unit": 11.3, "static_permittivity_tensor": [[51.4, 0, 0], [0, 51.4, 0], [0, 0, 51.4]], "electronic_permittivity_tensor": [[26.1, 0, 0], [0, 26.1, 0], [0, 0, 26.1]], "born_charges_e": [{"site": "Ti", "mean": 5.6}, {"site": "Mn", "mean": -5.24}, {"site": "Ir", "mean": -4.89}, {"site": "Ge", "mean": 4.53}], "infrared_active_frequencies_cm-1": [198, 247, 265], "permittivity_that_each_adds": [10.5, 0.08, 14.7], "other_optical_frequencies_cm-1": [], "highest_polar_longitudinal_frequency_cm-1": 346}, "ground_state": {"method": "r²SCAN", "program": "dft", "energy_above_hull_meV_per_atom": 134, "magnetic_order": "none"}, "notes_on_the_results": {"notes": ["The k-mesh may be coarse for the vibrations. It wasn't refined further, since a small error in their forces would change the static permittivity by under 4%.", "The least direct gap is only 0.84 eV in r²SCAN, whose gaps are usually too narrow, so the electronic permittivity and the figures that grow with it may be too large. In our tests r²SCAN's ε∞ was 7% above measurement in GaAs, but 29% in Cu₂O, whose band edge has d states.", "Of the 25.2 that the ions add to the mean permittivity, 14.7 comes from the vibration at 265 cm⁻¹ (kinetic energy 57% Ti and 43% Mn) and 10.5 from that at 198 cm⁻¹ (67% Ge and 32% Ir). The polar vibrations' mean frequency, weighted by what each adds and taken over inverse squares, is 230 cm⁻¹.", "The lowest optical vibration's kinetic energy is 67% Ge and 32% Ir, and the highest one's 57% Ti and 43% Mn."]}, "run_times": {"this_property": ["r²SCAN DFPT Γ-point phonons, permittivity and Born charges with their ground state (4 atoms, 432 k-points, further k-points of its own for the field's response): 19 s on 4 vCPUs (Intel Xeon)."]}}